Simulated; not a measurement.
{"formula": "Na2CdPt2O6", "space_group": "C2/m", "property": "refractive index and optical absorption", "method": {"name": "r²SCAN by independent particles, moved to HSE06's gap, without excitons, local fields, phonons or spin–orbit coupling", "program": "dft", "known_error": "In our tests on 54 crystals with direct gaps over 1.2 eV, it missed the refractive index measured below the gap by 3% on average, while Abbe numbers were about a quarter too high, and absorption near the edge was often only half the measured."}, "notes": ["If p, d or f levels of Pt form a band edge, spin–orbit coupling mixes them, which can brighten a weak or forbidden transition, though not one that parity forbids, and can shrink the spread between polarisations.", "If this gap lies between the filled and the empty d levels of Pt, excitations within that shell can absorb light far below it.", "The onsets share the error of HSE06's gap. We have no test on such crystals, and in our tests on nine compounds of Pd, Pt or Ir without moments, none an oxide, fluoride or chloride, HSE06 missed the measured gap by 0.3 eV on average, either way.", "Coordinates of k are in the reciprocal axes of the conventional cell.", "The remaining notes are on the crystal's structure and ground state.", "The gap of an oxide of Zn, Cd, In or tetravalent Sn in r²SCAN is often half the real one."], "structure": {"cell": {"a": 5.41, "b": 9.636, "c": 5.653, "beta": 108.54}, "sites": [["Na", "4g", 0, 0.1625, 0], ["Cd", "2c", 0, 0, 0.5], ["Pt", "4h", 0, 0.335, 0.5], ["O", "4i", 0.2925, 0, 0.2987], ["O", "8j", 0.2417, 0.1843, 0.6991]], "relaxed_in": "r²SCAN", "starting_structure": "a calculated one from the Alexandria database"}, "values": {"refractive_index_at_long_wavelengths": 2.21, "electronic_permittivity": 4.89, "refractive_index_at_589_nm": 2.31, "refractive_index_at_589_nm_by_polarisation": {"perpendicular to the ab plane": 2.07, "along b": 2.42, "along a": 2.42}, "birefringence_at_long_wavelengths": 0.294, "birefringence_at_589_nm": 0.347, "abbe_number": 16, "onset_of_direct_absorption_at_1_per_μm_eV": 3.41, "onset_above_band_gap_eV": 0.27, "onset_of_direct_absorption_at_10_per_μm_eV": 3.57, "direct_absorption_at_589_nm_per_μm": 0, "efficiency_of_an_ideal_solar_cell_0.5_μm_thick_by_direct_absorption_percent": 1.5}, "ground_state": {"method": "r²SCAN", "program": "dft", "energy_above_hull_meV_per_atom": 36, "magnetic_order": "none"}, "notes_on_the_results": {"notes": ["Every transition is moved up by 1.28 eV, which makes the least direct gap 3.40 eV, as in HSE06. The band gap in HSE06 is 3.14 eV, and without phonons nothing is absorbed between the two.", "The transition across r²SCAN's least direct gap, at a point near k = (0.1, 1, 0.36), is weak: its Kane energy 2|p|²/m is 0.09 eV, as a mean over polarisations. The first transition at that point whose mean Kane energy is 1 eV or more lies 2.15 eV higher.", "Some polarisation reaches 1 per μm at 3.40 eV, and at 3.54 eV all of them do, a spread of 0.14 eV. The first polarisation lies at 12° from a and the last along b, 90° apart.", "Up to 10 eV, the mean ε₂, smoothed by 0.1 eV, has peaks of 2.5 at 4.4 eV, 9.6 at 6.8 eV and 3.6 at 8.1 eV.", "Sunlight (AM1.5G) offers 1.2 mA/cm² above the band gap of 3.14 eV, of which a film 500 nm thick on a mirror, with no reflection at its front, absorbs 0.6 by direct transitions. With only the radiative loss of a perfect absorber with that gap, a film's efficiency would be 1.5%."]}, "run_times": {"this_property": ["HSE06 single point with band energies, 2 runs (11 atoms, 80 k-points): 9 s (bands at 1 k-point) and 27 s (bands at 6 k-points) on 16 vCPUs.", "r²SCAN single point with independent-particle optics (11 atoms, 5×5×5 k-mesh, 97 bands, k·p interpolation between the k-points): 53 s on 4 vCPUs (AMD EPYC).", "r²SCAN single point with independent-particle optics (11 atoms, 5×5×5 k-mesh, 1 k-point for the optics, 26 empty bands): 12 s on 4 vCPUs (AMD EPYC).", "Together these used 14 vCPU-minutes."]}}